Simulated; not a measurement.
{"reaction": "SnCl2(py) → SnCl2 + pyridine", "what": "Loss of py from dichloro(pyridine)tin as a neutral molecule, in the gas", "ligands": {"py": "pyridine"}, "about": "Each species is calculated as one uncharged molecule in vacuum, in its lowest form found, whatever its form in a real solid, liquid or vapour. Molecules are chosen to fill series, and some have never been made.", "series": ["Loss of py from MCl2(py) as a neutral molecule, in the gas", "Loss of L from SnCl2L as a neutral molecule, in the gas"], "method": {"program": "The DFT code, in Gaussian basis sets, with all electrons and scalar relativity (X2C).", "structures": "Shapes, conformers and spins were searched with the learned potential OrbMol-v2. The lowest few of each spin were then relaxed in PBE0-D3(BJ), which also gave the harmonic vibrations. That used x2c-TZVPPall on C and H, and the energies' basis on other atoms.", "energies": "Single points on those structures, each with a search for lower electronic states, in x2c-TZVPPall (quadruple zeta from K on) with added diffuse functions, and with no counterpoise correction. Open shells are unrestricted, and so is a singlet where that lowers it. Each species has the spin that is lowest in ωB97M-V, which is the main method. ωB97M(2) is a double hybrid.", "CCSD(T)": "On restricted Hartree–Fock orbitals, in x2c-TZVPPall, plus MP2's change on going to x2c-QZVPPall with added diffuse functions. Hf to Hg instead have cc-pwCVTZ-PP and cc-pwCVQZ-PP, with core potentials. The valence is correlated, with any shells just under it, and the rest is frozen. It isn't extrapolated to a complete basis.", "thermal_terms": "An ideal gas at 1 bar, of rigid rotors with PBE0-D3(BJ)'s unscaled harmonic vibrations. The entropy of modes under about 100 cm⁻¹ is damped by Grimme's formula. Only one conformer counts, so entropies and free energies of floppy molecules are rough. All the methods share these terms, and the spin–orbit shift.", "charges_and_bond_orders": "Intrinsic charges and spin populations come from the DFT code's own form of intrinsic atomic orbitals, and bond orders are Wiberg–Mayer indices in similar orbitals.", "spin_orbit_coupling": "Its shift is that of self-consistent two-component PBE0, in a triple-zeta basis with spin–orbit core potentials on heavy atoms. A light degenerate radical has its first-order lowering instead, and a free F, Cl or Br atom has its hydride's shift plus that lowering (an atom's from the DFT code's built-in PBE atom)."}, "check_against_measurements": "This reaction counts as unchecked, as the check had too few cases like it. On 25 measured binding enthalpies of neutral ligands (mostly CO on transition metals, and amines and ethers on group 13), ωB97M-V is off by a mean of 13 kJ/mol (12%), and misses the marks that were set beforehand.", "check_of_the_search": "Of 139 random reactions that were searched again, with 2.5 times the effort and other random starts, 0 of 263 species and 2 of 32 saddles came out over 4 kJ/mol lower. The largest fall in a barrier was 41 kJ/mol (13%). The reaction enthalpies moved by a mean of 0.1 kJ/mol (0.04%). That leaves out 1 whose repeat hadn't ended.", "products_less_reactants": {"enthalpy_at_298_K_kJ_per_mol": {"ωB97M-V": 97.5, "PBE0-D3(BJ)": 97.6, "r²SCAN-D4": 99.5, "ωB97M(2)": 99.9, "CCSD(T)": 97.5}, "agreement": "The 5 values agree on its sign. They span 2 kJ/mol, or 2% of ωB97M-V's.", "its_parts_kJ_per_mol": {"ωB97M-V electronic energy": 104.7, "spin–orbit shift": -0.3, "PBE0-D3(BJ) zero-point energy": -5.2, "heating to 298 K": -1.7}, "PBE0-D3(BJ)_entropy_at_298_K_J_per_mol_K": 157, "ωB97M-V_Gibbs_energy_at_1_bar_kJ_per_mol": {"298 K": 51, "500 K": 17, "700 K": -17}, "D3(BJ)_dispersion's_part_of_PBE0's_value_kJ_per_mol": 15.1}, "the_broken_bond_in_PBE0-D3(BJ)": {"ligand": "py", "distances_Å": {"Sn–N": 2.356}, "bond_order": 0.42, "relaxed_force_constant_N_per_m": 77, "ligand's_intrinsic_charge_e": 0.24, "ligand's_Bader_charge_e": 0.12, "electronic_energy_to_part_the_unrelaxed_fragments_kJ_per_mol": 109, "their_relaxation_afterwards_kJ_per_mol": {"the rest": -3, "the ligand": -2}}, "ceilings_on_the_rate": {"method": "A rough ceiling, as no path was searched: the equilibrium constant, times the rate at which the two products would rejoin if every collision of hard spheres 5 Å across did so, and at most kT/h. A barrier to rejoining, a change of spin or the need to line up makes the real rate lower, perhaps by powers of ten. It's the forward rate alone, in the high-pressure limit, so a small molecule at a reactor's pressure can be far slower, and a surface far faster. The rates aren't checked against measurements, and an error of 10 kJ/mol changes one 8-fold at 300 °C. The methods share their entropies, whose error can be tenfold too, and isn't in the spread.", "200 °C": {"log10_of_the_rate_per_s": {"ωB97M-V": 7.4, "PBE0-D3(BJ)": 7.4, "r²SCAN-D4": 7.2, "ωB97M(2)": 7.1, "CCSD(T)": 7.4}, "spread_across_methods_in_powers_of_ten": 0.3, "in_ωB97M-V": {"set_by": "the products' parting", "ΔH_kJ_per_mol": 95, "log10_of_the_prefactor_of_exp(−ΔH/RT)_per_s": 17.9}}, "300 °C": {"log10_of_the_rate_per_s": {"ωB97M-V": 9.3, "PBE0-D3(BJ)": 9.3, "r²SCAN-D4": 9.1, "ωB97M(2)": 9.1, "CCSD(T)": 9.3}, "spread_across_methods_in_powers_of_ten": 0.2, "in_ωB97M-V": {"set_by": "the products' parting", "ΔH_kJ_per_mol": 93, "log10_of_the_prefactor_of_exp(−ΔH/RT)_per_s": 17.8}}, "400 °C": {"log10_of_the_rate_per_s": {"ωB97M-V": 10.6, "PBE0-D3(BJ)": 10.6, "r²SCAN-D4": 10.5, "ωB97M(2)": 10.4, "CCSD(T)": 10.6}, "spread_across_methods_in_powers_of_ten": 0.2, "in_ωB97M-V": {"set_by": "the products' parting", "ΔH_kJ_per_mol": 92, "log10_of_the_prefactor_of_exp(−ΔH/RT)_per_s": 17.7}}}, "species": [{"species": "SnCl2(py)", "name": "dichloro(pyridine)tin", "formula": "C5H5Cl2NSn", "spin": "singlet", "starts_relaxed": {"by the learned potential": 40, "by DFT, until clearly higher": 2}, "in_PBE0-D3(BJ)": {"bonds_to_the_centre": [{"ligand": "Cl", "count": 2, "distances_Å": {"Sn–Cl": 2.413}, "bond_order": 0.8, "relaxed_force_constant_N_per_m": 156, "ligand's_intrinsic_charge_e": -0.46}, {"ligand": "py", "count": 1, "distances_Å": {"Sn–N": 2.356}, "bond_order": 0.42, "relaxed_force_constant_N_per_m": 77, "ligand's_intrinsic_charge_e": 0.24}], "angles_degrees": {"Cl–Sn–Cl": [96], "Cl–Sn–N": [87]}, "centre's_charge_e": {"intrinsic": 0.69, "Bader": 1.2}, "dipole_moment_D": 7.66, "highest_filled_level_eV": -6.91, "orbital_gap_eV": 4.74, "zero_point_energy_kJ_per_mol": 244.3, "entropy_at_298_K_J_per_mol_K": 430, "strongest_harmonic_infrared_bands_[cm⁻¹,km/mol]": [[306, 81], [326, 43], [713, 52], [1496, 41], [1675, 46]], "atoms_Å": "Sn 0.000 0.000 0.000; Cl 0.331 0.944 2.196; Cl 2.255 -0.809 -0.291; C 0.335 -2.493 2.029; C 0.095 -3.689 2.679; C -1.018 -4.432 2.323; C -1.856 -3.957 1.328; C -1.546 -2.753 0.726; N -0.476 -2.043 1.073; H 1.188 -1.868 2.263; H 0.775 -4.024 3.451; H -1.230 -5.373 2.816; H -2.736 -4.506 1.019; H -2.168 -2.336 -0.059"}}, {"species": "SnCl2", "name": "tin dichloride", "formula": "Cl2Sn", "spin": "singlet", "spins_tried": ["singlet", "triplet"], "starts_relaxed": {"by the learned potential": 14, "by DFT, until clearly higher": 6}, "in_PBE0-D3(BJ)": {"bonds_to_the_centre": [{"ligand": "Cl", "count": 2, "distances_Å": {"Sn–Cl": 2.364}, "bond_order": 0.95, "relaxed_force_constant_N_per_m": 193, "ligand's_intrinsic_charge_e": -0.39}], "angles_degrees": {"Cl–Sn–Cl": [98]}, "centre's_charge_e": {"intrinsic": 0.79, "Bader": 1.21}, "dipole_moment_D": 3.18, "highest_filled_level_eV": -8.05, "orbital_gap_eV": 4.89, "zero_point_energy_kJ_per_mol": 4.9, "entropy_at_298_K_J_per_mol_K": 305, "strongest_harmonic_infrared_bands_[cm⁻¹,km/mol]": [[120, 3], [339, 99], [357, 48]], "atoms_Å": "Sn 0.000 0.000 0.000; Cl -2.146 -0.925 0.359; Cl 0.854 -1.678 -1.430"}}, {"species": "pyridine", "name": "pyridine", "formula": "C5H5N", "smiles": "c1ccncc1", "spin": "singlet"}], "run_times": ["search over shapes, conformers and spins, with the learned potential OrbMol-v2, 3 runs (3 to 14 atoms): 10 to 67 s each on 4 vCPUs (AMD EPYC, Intel Xeon).", "PBE0-D3(BJ) relaxations and vibrations, in the DFT code (14 atoms): 352 s on 8 vCPUs (AMD EPYC).", "single points in four functionals, with PBE0's charges and bond orders, in the DFT code (14 atoms): 164 s on 8 vCPUs (AMD EPYC).", "PBE0-D3(BJ) relaxations and vibrations, in the DFT code, 2 runs (3 to 11 atoms): 23 to 92 s each on 4 vCPUs (AMD EPYC).", "single points in four functionals, with PBE0's charges and bond orders, in the DFT code, 2 runs (3 to 11 atoms): 16 to 44 s each on 4 vCPUs (AMD EPYC).", "PBE0 single points without and with spin–orbit coupling, in the DFT code (14 atoms): 18 s on 8 vCPUs (AMD EPYC).", "CCSD(T) in a triple-zeta basis, and MP2 in a quadruple-zeta one, in the DFT code, 2 runs (11 to 14 atoms): 17 to 403 s each on 16 vCPUs (AMD EPYC).", "PBE0 single points without and with spin–orbit coupling, in the DFT code, 2 runs (3 to 11 atoms): 3 to 5 s each on 4 vCPUs (AMD EPYC).", "CCSD(T) in a triple-zeta basis, and MP2 in a quadruple-zeta one, in the DFT code (3 atoms): 8 s on 8 vCPUs (AMD EPYC).", "PBE0-D3(BJ) single points of the two unrelaxed fragments, in the DFT code (3 atoms): 11 s on 4 vCPUs (AMD EPYC)."]}